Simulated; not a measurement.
{"formula": "Tl3Sr2CeSe6", "space_group": "C2/m", "property": "Bader charges", "method": {"name": "r²SCAN+rVV10, with Bader's analysis of the density", "program": "our DFT code", "known_error": "In our tests on over 100 crystals, our DFT code's and VASP's mean charges of an element differed by 0.01 e in the median, and by about 0.3 e at most, in perchlorates, where our DFT code's match a calculation with all the electrons."}, "notes": ["A Bader charge is not an oxidation state: in a salt it's usually smaller, and in an alloy it also counts how the atoms share the space.", "Our own script averages the atoms' charges, and gives any maximum of the density on a bond between two like atoms of a non-metal or metalloid to those atoms.", "Electrons between the atoms, as in an electride, count as an atom's unless the density has a maximum there.", "The values leave out spin–orbit coupling.", "The remaining notes are on the crystal's structure and ground state.", "r²SCAN leaves the 4f electron of trivalent Ce at the Fermi level, which can make an insulator a metal. A partly filled 4f shell has several states in r²SCAN, and a calculation can end in one that is up to 0.1 eV per atom above the lowest."], "values": {"mean_charges_e": {"Tl": 0.58, "Sr": 1.49, "Ce": 1.82, "Se": -1.09}, "mean_basin_volumes_Å3": {"Tl": 30.0, "Sr": 19.5, "Ce": 19.7, "Se": 35.8}}, "structure": {"cell": {"a": 7.578, "b": 13.095, "c": 7.75, "beta": 109.07}, "sites": [["Tl", "2a", 0, 0, 0], ["Tl", "4g", 0, 0.3302, 0], ["Sr", "4h", 0, 0.1651, 0.5], ["Ce", "2d", 0, 0.5, 0.5], ["Se", "4i", 0.2676, 0, 0.7294], ["Se", "8j", 0.2291, 0.345, 0.7221]], "relaxed_in": "r²SCAN+rVV10", "starting_structure": "a calculated one from the Alexandria database"}, "ground_state": {"method": "r²SCAN+rVV10", "program": "our DFT code", "energy_above_hull_meV_per_atom": 66, "magnetic_order": "none"}, "notes_on_the_results": {"notes": ["The remaining notes are on the crystal's structure and ground state.", "The ground state's Fermi level lies about 0.4 eV below a gap of about 0.4 eV, with 1 hole between them for every 12 atoms."]}, "run_times": {"this_property": ["Our DFT code, r²SCAN+rVV10 single point with Bader charges (12 atoms, 256 k-points): 36 s on 16 vCPUs (Intel Xeon)."]}}